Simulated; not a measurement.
{"formula": "SiB3", "space_group": "Imma", "property": "large polarons", "method": {"name": "r²SCAN, by Fröhlich's model and Feynman's solution of it, from the band masses, the Born charges and the vibrations at Γ", "program": "dft", "known_error": "In our tests on six simple semiconductors and halides, the electrons' coupling lay within 20% of the value that follows from measurements in five (listed by Devreese, arXiv:cond-mat/0004497) and was half of it in CuCl (whose measured phonon we took from memory), and holes, edges of d or f bands and compounds of Pb, Bi or Po weren't tested."}, "notes": ["Masses are in electron masses, at the polar phonons' energy from each band edge, and α is the Fröhlich coupling. The model leaves out short-range forces, which can trap a carrier whatever its α.", "Here k is in the reciprocal vectors of the cell that is given.", "The remaining notes are on the crystal's structure and ground state.", "The gap in r²SCAN is typically 20 to 30% too narrow, by our tests."], "values": {"electron_frohlich_coupling": 0.164, "electron_polaron_binding_meV": 7.1, "electron_polaron_mass_m_e": 0.58, "hole_frohlich_coupling": 0.183, "hole_polaron_binding_meV": 8.0, "hole_polaron_mass_m_e": 0.69, "mean_longitudinal_polar_phonon_meV": 43}, "structure": {"cell": {"a": 8.364, "b": 12.555, "c": 6.205}, "sites": [["Si", "8h", 0, 0.1546, 0.0025], ["Si", "8i", 0.2315, 0.25, 0.5637], ["B", "8h", 0, 0.0691, 0.7287], ["B", "8h", 0, 0.0744, 0.2764], ["B", "16j", 0.1107, 0.1126, 0.5027], ["B", "16j", 0.1749, 0.0016, 0.3447]], "relaxed_in": "r²SCAN", "starting_structure": "a calculated one from the Materials Project"}, "ground_state": {"method": "r²SCAN", "program": "dft", "energy_above_hull_meV_per_atom": 0, "magnetic_order": "none"}, "notes_on_the_results": {"notes": ["ε∞ is 10.36 and ε₀ is 12.0, and 1/ε∞ − 1/ε₀, as a mean over directions, is 0.0120. The longitudinal polar modes that screen most lie between 26 and 109 meV. One mean stands for them only roughly.", "Electrons, at a point near k = (0, 0.44, 0): the conductivity mass is 0.56, and α uses ⟨√m⟩² = 0.53. Summed over the polar modes, α is 0.16, and with a mean phonon of 43 meV the length √(ħ/2mω) is 12.9 Å. The polaron is bound by 7.1 meV, and its mass is 0.58. By direction and band, the masses run from about 0.25 to 0.89 or more, so one mass stands for them only roughly.", "Holes, at Γ: the conductivity mass is 0.66, and α uses ⟨√m⟩² = 0.83. Summed over the polar modes, α is 0.18, and with a mean phonon of 44 meV the length √(ħ/2mω) is 10.3 Å. The polaron is bound by 8.0 meV, and its mass is 0.69. With the band's anisotropy, the coupling adds to the polaron's mass, to first order, as α = 0.26 would in a round band. By direction and band, the masses run from about 0.33 to 5.2 or more, so one mass stands for them only roughly. At a point near k = (0, 0.44, 0) the valence bands are within 0.05 eV of this edge, which a parabola with that conductivity mass wouldn't be, so the holes' values are rough.", "Each band within 0.12 eV of an edge is calculated out to 0.4 Å⁻¹ from it, and interpolated smoothly between the calculated directions. The conductivity mass is from the carriers' mean squared speed in those bands, by Boltzmann's weights. Their kT is set to two fifths of the phonons' energy, so that a parabolic band's current would be carried at that energy.", "For the coupling and the range of masses, a band is taken as a parabola in each direction, which understates α and the polaron's mass where it flattens further out. Where it doesn't reach the phonons' energy, the parabola is fitted where it comes nearest to that, and is rough. In the coupling, a split-off band counts by its Boltzmann factor at 300 K, or is left out if it's over 0.04 eV away and flat in some direction. A polaron's mass is the conductivity mass times the factor that Feynman's whole solution gives for the ellipsoid that best fits its band."]}, "run_times": {"this_property": ["r²SCAN DFPT Γ-point phonons, permittivity and Born charges with their ground state (32 atoms, 72 k-points, 192-point k-mesh for the field's response in a reduced basis): 5.1 min on 16 vCPUs (AMD EPYC).", "r²SCAN single point with band energies, 2 runs (32 atoms, 32 k-points): 5 s (bands at 56 k-points) and 7 s (bands at 99 k-points) on 16 vCPUs (AMD EPYC).", "r²SCAN single point with band energies (32 atoms, 32 k-points, bands at 1 k-point): 5 s on 4 vCPUs (AMD EPYC).", "Together these used 85 vCPU-minutes."]}}